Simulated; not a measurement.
{"formula": "AgInTeSe", "space_group": "R3m", "property": "band gap", "method": {"name": "HSE06, without phonons or spin–orbit coupling, but for the values that name the coupling", "program": "dft", "known_error": "In our tests HSE06 closed several narrow gaps, of up to 0.3 eV, and an optical one of 0.75 eV. A zero can also be false where the real crystal has a lower symmetry."}, "notes": ["The calculation keeps the crystal's symmetry, so it could miss a gap that needs orbitals or charges to order, or atoms to pair.", "The remaining notes are on the crystal's structure and ground state.", "r²SCAN+rVV10 puts Cu's and Ag's filled d levels too high, so such a compound's gap is typically 0.6 to 1.1 eV too narrow, and can close."], "values": {"band_gap_eV": 0.0, "band_gap_with_spin_orbit_eV": 0.0}, "structure": {"cell": {"a": 4.46, "c": 21.423}, "sites": [["Ag", "3a", 0, 0, 0], ["In", "3a", 0, 0, 0.4951], ["Te", "3a", 0, 0, 0.3678], ["Se", "3a", 0, 0, 0.8734]], "relaxed_in": "r²SCAN+rVV10", "starting_structure": "a calculated one from the Alexandria database"}, "ground_state": {"method": "r²SCAN+rVV10", "program": "dft", "energy_above_hull_meV_per_atom": 105, "band_gap_eV": 0.0, "band_gap_with_spin_orbit_eV": 0.0, "magnetic_order": "none"}, "notes_on_the_results": {"notes": ["The valence and conduction bands overlap, by at least 0.30 eV.", "When HSE06 is made self-consistent with spin–orbit coupling, any gap is still under 0.05 eV.", "The remaining notes are on the crystal's structure and ground state.", "Another structure of this formula, one from the Materials Project in space group I2_12_12_1, lies 93 meV per atom below the crystal.", "Spin–orbit coupling takes the ground state's density of states at the Fermi level from 0.23 to 0.17 per eV per atom."]}, "run_times": {"this_property": ["HSE06 single point with band energies (4 atoms, 108 k-points, bands at 9 k-points): 31 s on 16 vCPUs (AMD EPYC).", "HSE06 single point (4 atoms, 108 k-points): 15 s on 16 vCPUs (AMD EPYC).", "HSE06+SOC single point with band energies (4 atoms, 108 k-points, bands at 2 k-points): 2.5 min on 16 vCPUs (AMD EPYC).", "Together these used 52 vCPU-minutes."]}}